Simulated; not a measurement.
{"formula": "CaO", "space_group": "Fm-3m", "property": "the optical frequencies, with the atoms that move in each", "method": {"name": "lattice dynamics at Γ, starting from the crystal as relaxed in r²SCAN+D3", "program": "our DFT code", "run_in": "r²SCAN+D3", "as_run": ["Our DFT code calculated the vibrations at Γ by perturbation theory in r²SCAN+D3, for the relaxed crystal."], "in_general": "The harmonic frequencies at the zone centre of the primitive cell are calculated in the ground state's own method and magnetic order, for a metal or an insulator. They leave out the longitudinal shift, anharmonicity and the rest of the zone, so they can't show that a crystal is stable. Against 15 or more crystals' measurements, r²SCAN's and HSE06's highest frequency was typically 2 or 3% off, more if soft. Our DFT code gives the force constants, or VASP the forces on displaced atoms, from which our own scripts take them. The scripts impose the crystal's symmetry and the acoustic sum rule, and find the modes."}, "notes": ["Our DFT code calculated the vibrations at Γ by perturbation theory in r²SCAN+D3, for the relaxed crystal."], "structure": {"cell": {"a": 4.774}, "sites": [["Ca", "4a", 0, 0, 0], ["O", "4b", 0.5, 0.5, 0.5]], "relaxed_in": "r²SCAN+D3", "starting_structure": "a measured one from the Crystallography Open Database"}, "values": {"lowest_optical_vibration_at_Γ_in_cm⁻¹": 293, "highest_vibration_at_Γ_without_the_longitudinal_shift_in_cm⁻¹": 293}, "notes_on_the_results": {"notes": ["Optical vibrations at Γ in cm⁻¹: 293 (×3). Its kinetic energy is 71% O and 29% Ca. In a polar crystal these are the transverse frequencies.", "Each element's frequency in cm⁻¹, if one of its atoms moved in every primitive cell, all in step, with the other atoms held, as a root mean square over sites and directions: Ca 157 and O 248. That leaves out the forces between an atom and its own copies, the nearest 3.4 Å away, so an atom that moved alone could be far faster. The root mean square of all the frequencies at Γ, with the three acoustic ones as zero, is 207 cm⁻¹."]}, "run_times": {"this_calculation": ["Our DFT code, r²SCAN+D3 DFPT Γ-point phonons with their ground state (2 atoms, 7×7×7 k-mesh): 3 s on 4 vCPUs (Intel Xeon)."]}}